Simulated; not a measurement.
{"material": "amorphous Ta₆₁Nb₁₇Bi₁₁Ge₁₁ oxide", "nominal_atomic_percent": {"Bi": 3.3, "Ge": 3.3, "Nb": 5.1, "O": 70.01, "Ta": 18.29}, "how_its_cells_were_made": "The learned potential PET-MAD-S 1.6 cooled 6 melts of about 100 atoms (starting temperature 3900 to 4500 K) at 86 to 99 K/ps, with its pressure corrected to DFT's, to 45% of their starting temperature, and then to 300 K in a few ps. VASP, in r²SCAN+rVV10 without spin, then relaxed each glass's atoms and volume at 0 K. Springs kept the hot anions from pairing. So fast a quench leaves more disorder than a real glass has, and the composition may really crystallise or unmix.", "cell": "Number 4 of 6. One cell's values scatter about the glass's.", "atoms_in_the_cell": {"Bi": 3, "Ge": 3, "Nb": 5, "O": 68, "Ta": 18}, "structure": {"method": "A learned potential's quench, last relaxed in r²SCAN+rVV10 by our DFT code.", "cubic_cell_side_angstrom": 11.084, "positions_angstrom": {"Bi": [[1.32, 2.29, 6.86], [8.22, 6.26, 2.18], [7.6, 10.94, 5.5]], "Ge": [[6.33, 5.17, 7.42], [6.05, 10.02, 10.98], [10.8, 4.45, 0.65]], "Nb": [[9.34, 1.37, 8.2], [9.59, 4.69, 5.78], [1.55, 4.1, 3.46], [3.15, 8.03, 0.79], [3.8, 6.56, 4.03]], "O": [[3.43, 6.26, 0.43], [5.52, 0.55, 0.97], [11.07, 5.95, 10.84], [3.38, 8.85, 10.26], [6.97, 6.73, 7.96], [3.23, 1.67, 11.07], [9.51, 7.91, 9.34], [6.98, 5.68, 10.69], [10.78, 0.6, 7.08], [8.7, 7.37, 0.41], [6.04, 10.69, 6.96], [2.53, 3.99, 1.77], [5.28, 7.66, 4.56], [5.12, 8.99, 1.07], [5.39, 2.16, 4.49], [0.72, 7.93, 9.57], [9.2, 3.47, 4.25], [1.33, 5.48, 8.49], [9.52, 1.39, 1.41], [1.24, 0.58, 1.47], [1.58, 10.66, 9.94], [2.9, 7.67, 8.04], [7.35, 8.12, 2.75], [9.77, 0.47, 4.39], [3.24, 10.43, 7.83], [3.54, 4.58, 4.07], [10.48, 3.4, 6.84], [7.92, 4.87, 6.4], [9.17, 9.64, 6.19], [0.39, 2.43, 3.2], [2.8, 4.04, 6.68], [3.66, 8.17, 2.78], [5.45, 4.52, 5.99], [1.95, 6.37, 3.26], [0.06, 4.87, 2.33], [1.69, 2.16, 8.88], [9.1, 5.46, 9.2], [3.64, 0.73, 2.95], [3.91, 1.65, 6.52], [0.57, 5.02, 4.82], [7.62, 10.37, 0.59], [0.17, 8.4, 4.68], [9.45, 6.16, 4.29], [8.14, 1.45, 6.8], [6.59, 8.62, 9.98], [10.34, 6.27, 6.88], [7.49, 1.49, 3.12], [4.66, 5.53, 8.2], [7.01, 2.48, 10.86], [1.34, 8.23, 1.02], [10.25, 9.76, 0.39], [3.09, 6.56, 5.74], [10.32, 7.38, 2.15], [5.31, 11.07, 9.76], [10.58, 0.92, 9.97], [9.06, 4.25, 0.68], [4.91, 2.15, 8.81], [8.33, 0.22, 9.3], [5.13, 2.94, 1.88], [5.1, 5.87, 2.49], [0.82, 9.32, 7.22], [0.6, 3.08, 0.13], [1.21, 10.91, 4.58], [5.82, 10.46, 3.54], [2.45, 2.53, 4.37], [9.23, 2.93, 9.2], [6.81, 3.95, 8.56], [4.7, 3.97, 10.72]], "Ta": [[10.62, 7.93, 0.17], [9.37, 1.87, 3.28], [4.18, 3.25, 5.45], [5.54, 1.29, 2.8], [4.22, 4.62, 1.3], [7.87, 3.98, 10.1], [1.8, 0.94, 3.19], [1.39, 1.41, 10.59], [10.71, 6.36, 8.68], [2.98, 5.87, 7.56], [4.71, 0.47, 7.85], [0.07, 6.82, 3.75], [7.69, 7.16, 9.67], [9.2, 0.17, 0.02], [5.63, 8.73, 2.99], [5.07, 2.0, 10.68], [10.94, 10.06, 5.82], [2.04, 9.24, 8.78]]}}, "density": {"method": "The volume that VASP's r²SCAN+rVV10 gave after the learned potential's quench.", "known_error": "It was 4% from the measured density (root mean square) in 45 oxide glasses and dense films.", "g_per_cm3": 6.89}, "thermal_conductivity": {"method": "Calculated by the harmonic theory of Allen and Feldman, in r²SCAN+rVV10 without spin, by our plane-wave PAW DFT code. That relaxed the cell's atoms again at its volume, to 0.003 eV/Å, and found its force constants by perturbation theory, at 500 eV and Γ. They were interpolated to 4×4×4 wavevectors, with the long-ranged forces of the Born charges. A mode's diffusivity sums its couplings to the others by the heat flux, and we gave that sum's delta function a Gaussian's standard deviation of 1.1 meV, which is four spacings of the lower half of the modes. The modes have Bose–Einstein statistics, and the structure is frozen at every temperature. Anharmonicity, the long free paths of sound waves, any electrons' heat and a film's interfaces are left out.", "known_error": "It usually reads low, and it failed its check on films. For about 55 bulk oxide glasses at room temperature, it gave a median 0.8 of the measured value, and 0.65 to 1.1 for eight in ten. About a quarter of those were measured as diffusivities, which we multiplied by our own heat capacities. For 19 oxide and nitride films the median was 0.8 too, but that range was 0.5 to 1.6, and it predicted the changes between one laboratory's films no better than assuming none. In–Zn and In–Ga–Zn oxides read 0.45 to 0.75, and no oxide of Hf or Zr could be checked. Other temperatures are nearly unchecked, and the cold values can be much lower still, as Si₃N₄'s was at 100 K.", "at_300_k_w_per_m_k": 0.694, "along_x_y_and_z_at_300_k_w_per_m_k": [0.72, 0.693, 0.668], "by_temperature_w_per_m_k": {"100 K": 0.361, "150 K": 0.489, "200 K": 0.579, "250 K": 0.645, "300 K": 0.694, "400 K": 0.758, "500 K": 0.796, "600 K": 0.819}}, "dielectric_response": {"method": "Perturbation theory in r²SCAN+rVV10 by our DFT code, on a shifted 2×2×2 mesh, with the ions' part from the harmonic modes at Γ. One soft mode can dominate that part in a cell.", "known_error": "These weren't themselves checked against measurements. In 356 oxide cells both constants were a median 2% above those of a method in VASP, whose static constant erred by about 25% against measured oxides. That one was 1.6 to 1.8 times too high for five of nine films with much La or Zr, and only 0.4 to 0.6 of the four highest measured constants, those of Nb₂O₅, SrTa₂O₆, LaLuO₃ and a bismuth borate.", "electronic_dielectric_constant": 4.38, "static_dielectric_constant": 21.1, "mean_born_charges_e": {"Bi": 4.39, "Ge": 4.58, "Nb": 5.7, "O": -2.5, "Ta": 6.38}}, "run_times": ["r²SCAN+rVV10 relaxation, perturbation theory with a field and Allen–Feldman sums in our DFT code (97 atoms): 594 s on 16 vCPUs (AMD EPYC)."]}